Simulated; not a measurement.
{"formula": "TiCoSi", "space_group": "Pnma", "property": "pair of antisites", "of": {"defect": "Co and Si on each other's sites", "charge": 0}, "method": {"name": "r²SCAN supercell, relaxed in a fixed cell", "program": "dft", "known_error": "It wasn't checked against measurement; in our tests larger cells changed it by up to 0.52 eV, and may change it by more where the two atoms aren't neighbours or leave their sites."}, "notes": ["Two nearby atoms of unlike elements, from among Co, Si and Ti, were exchanged in a ferromagnetic supercell of 72 atoms that repeats every 9.9 Å, and all atoms were relaxed in the fixed cell.", "The remaining notes are on the crystal's structure and ground state.", "r²SCAN can give a metal moments that are too large, or that the real one lacks, and can choose the wrong order."], "caution": "The crystal's structure or ground state is in some doubt; see the notes after the results.", "structure": {"cell": {"a": 6.064, "b": 3.732, "c": 6.822}, "sites": [["Ti", "4c", 0.0109, 0.25, 0.1922], ["Co", "4c", 0.1498, 0.25, 0.5626], ["Si", "4c", 0.276, 0.25, 0.8856]], "relaxed_in": "r²SCAN", "starting_structure": "a calculated one from the Materials Project"}, "values": {"energy_to_exchange_two_nearby_atoms_eV": 2.67}, "ground_state": {"method": "r²SCAN", "program": "dft", "energy_above_hull_meV_per_atom": 0, "magnetic_order": "ferromagnetic"}, "notes_on_the_results": {"notes": ["The cheapest pair is Co–Si (2.33 Å), whose exchange takes 2.67 eV.", "The mean distance to the atoms that were nearest to each site goes from 2.29 to 2.36 Å with Si on Co's site (1 Co and 3 Si, which end at 2.25 to 2.47 Å) and from 2.29 to 2.32 Å with Co on Si's site (1 Si and 3 Co, which end at 2.25 to 2.40 Å).", "The exchanged atoms' moments: Co +1.0 μB, against +0.6 on its own site. Each is counted in a sphere whose size follows the atom's shortest bond, so part of a change can come from that. It changes the crystal's net moment by −3.72 μB.", "A learned potential (PET-OMat) gave DFT its first guesses, and found no other low minimum by pushing the atoms around this pair, leaving aside any in which it goes back. Also relaxed: Co–Si (2.27 Å), 0.02 eV higher; Co–Ti (2.66 Å), 0.15 eV higher; Co–Si (2.29 Å), 0.26 eV higher; Co–Ti (2.69 Å), 0.27 eV higher; Co–Ti (2.92 Å), 0.46 eV higher; Co–Ti (2.80 Å), 0.65 eV higher. Part of that comparison is only on the relaxation's coarser k-points. Further pairs were relaxed only with that potential, which puts Si–Ti (2.64 Å), Si–Ti (2.61 Å) and Si–Ti (2.63 Å) higher, though it can misrank them.", "The remaining notes are on the crystal's structure and ground state.", "Learned potentials relaxed some other structures of this formula and put them higher, and DFT didn't calculate them, so one may still be lower."]}, "run_times": {"this_property": ["The learned potential PET-OMat, relaxations of a supercell with an antisite pair (72 atoms, 10 defect positions): 37 s on 16 vCPUs (AMD EPYC).", "r²SCAN relaxation in a fixed cell, 8 runs (72 atoms, 18 k-points, spin-polarised): from 2.6 min (4 steps) to 4.6 min (6 steps) on 16 vCPUs (AMD EPYC), summing to 29 min.", "r²SCAN single point, 18 runs (72 atoms, spin-polarised): from 1.7 min (18 k-points) to 16 min (160 k-points) on 16 vCPUs, summing to 92 min.", "r²SCAN single point, 2 runs (12 atoms, spin-polarised): 48 s (108 k-points) and 2.3 min (960 k-points) on 4 vCPUs (AMD EPYC).", "Together these used 33 vCPU-hours.", "Its runs, timed or not, include those on the perfect crystal."]}}